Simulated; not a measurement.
{"formula": "KCuPuTeS2", "space_group": "P2_1/m", "property": "relaxed structure and formation energy", "method": {"name": "r²SCAN+rVV10", "program": "dft", "known_error": "On compounds of Pa to Cm in our tests, with or without rVV10, it missed over 50 measured formation enthalpies by 0.07 to 0.08 eV per atom and 147 volumes by 2.2% on average."}, "notes": ["The values with spin–orbit coupling rest on a further run, with no atom moved and the spins started along c. All the others leave it out. With Pa to Cm we haven't tested the coupling's effect on the formation energy against measurement, and it can differ much between functionals and between programs.", "The hull is built from a list of measured and predicted phases of these elements, in the same method. Most of those were relaxed by a learned potential and then loosely by DFT, which in a few left the potential's cell as it was.", "In our tests the cohesive energies of 22 transition metals missed by 0.4 eV per atom on average, and a compound carries its elements' errors in proportion.", "In our tests the cohesive energies of Th to Cm missed by up to 1 eV per atom.", "The density takes Pu's mass number as 244.", "The states at the Fermi level are averaged over about 0.1 eV.", "A label such as S1 counts that element's sites, in the structure's order.", "Our list of phases has no other structure of this formula, so none was compared.", "A partly filled 5f shell has several states in r²SCAN, and a calculation can end in one that is up to 0.1 eV per atom above the lowest, with another gap and another ranking of the magnetic orders. In our tests, r²SCAN's volumes for metals with moments on plutonium ran from 6% too small to 10% too large.", "The moments on plutonium are the spins alone, without the orbital moment, which opposes the spin and is usually as large or larger. The real moments on plutonium, and their order, may be quite different, and in many such metals they vanish. With five 5f electrons plutonium's real moment is about 1 μB at most, and with six it is zero, so a larger spin here doesn't mean a larger real moment.", "Plutonium has no stable isotope, so this crystal is radioactive.", "DFT can miss strong correlation in the 5f bands of plutonium, so the real states at the Fermi level may be quite different.", "r²SCAN+rVV10 can give a metal moments that are too large, or that the real one lacks, and can choose the wrong order."], "structure": {"cell": {"a": 8.503, "b": 4.027, "c": 9.612, "beta": 106.08}, "sites": [["K", "2e", 0.1841, 0.25, 0.2048], ["Cu", "2e", 0.0782, 0.25, 0.5889], ["Pu", "2e", 0.6696, 0.25, 0.154], ["Te", "2e", 0.7597, 0.25, 0.4827], ["S", "2e", 0.1181, 0.25, 0.8411], ["S", "2e", 0.5532, 0.25, 0.8596]], "relaxed_in": "r²SCAN+rVV10", "before_relaxation": {"source": "a calculated one from the Open Quantum Materials Database", "space_group": "P2_1/m", "cell": {"a": 8.46, "b": 4.012, "c": 10.039, "beta": 108.5}, "sites": [["K", "2e", 0.2093, 0.25, 0.2231], ["Cu", "2e", 0.0764, 0.25, 0.5975], ["Pu", "2e", 0.6772, 0.25, 0.148], ["Te", "2e", 0.7524, 0.25, 0.4655], ["S", "2e", 0.1046, 0.25, 0.8378], ["S", "2e", 0.547, 0.25, 0.867]]}}, "values": {"formation_energy_eV_per_atom": -1.329, "energy_above_hull_meV_per_atom": 23, "cohesive_energy_eV_per_atom": 4.23, "band_gap_eV": 0.0, "states_at_fermi_level_per_eV_per_atom": 0.4, "unenhanced_sommerfeld_coefficient_mJ_per_K2_per_mol_of_atoms": 0.95, "density_g_per_cm3": 5.66, "volume_Å3_per_atom": 26.35, "magnetic_order": "antiferromagnetic", "kind_of_order_is_decided_in_this_method": true, "net_moment_μB_per_formula_unit": 0.0, "formation_energy_with_spin_orbit_eV_per_atom": -1.334, "band_gap_with_spin_orbit_eV": 0.0, "states_at_fermi_level_with_spin_orbit_per_eV_per_atom": 0.48, "dimensions_of_bonding": 3, "is_polar": false, "nearest_neighbours_Å": {"Cu–S": 2.35, "Cu–Te": 2.62, "Pu–S": 2.7, "K–S": 3.19}, "neighbours": {"K": "5 S (2 at 3.19, 2 at 3.20 and 1 at 3.38 Å) and 2 Te at 3.54 Å", "Cu": "1 S at 2.35 Å, 3 Te (1 at 2.62 and 2 at 2.64 Å) and 2 Cu at 2.74 Å [CuSTe₃ tetrahedron, angles 100 to 117°]", "Pu": "5 S (2 at 2.70, 1 at 2.73 and 2 at 2.74 Å) and 1 Te at 3.04 Å [PuS₅Te octahedron, angles 84 to 97°]", "Te": "3 Cu (1 at 2.62 and 2 at 2.64 Å), 1 Pu at 3.04 Å and 2 K at 3.54 Å", "S1": "1 Cu at 2.35 Å, 2 Pu at 2.70 Å and 3 K (2 at 3.20 and 1 at 3.38 Å)", "S2": "3 Pu (1 at 2.73 and 2 at 2.74 Å) and 2 K at 3.19 Å"}, "shortest_distances_of_other_pairs_Å": {"Cu–Pu": 3.44, "K–Cu": 3.93}, "lowest_mixture_of_other_formulas": [{"formula": "KCuPu2S4", "space_group": "Cmcm", "share_of_atoms": 0.381, "formation_energy_eV_per_atom": -1.739, "structure_is_from": "Alexandria"}, {"formula": "KCu2Te2", "space_group": "I4/mmm", "share_of_atoms": 0.238, "formation_energy_eV_per_atom": -0.491, "structure_is_by_analogy": true}, {"formula": "KCuPuS3", "space_group": "Cmcm", "share_of_atoms": 0.143, "formation_energy_eV_per_atom": -1.497, "structure_is_by_analogy": true}, {"formula": "K2Te3", "space_group": "Pnma", "share_of_atoms": 0.119, "formation_energy_eV_per_atom": -0.858, "structure_is_from": "the Materials Project"}, {"formula": "Pu2S3", "space_group": "Pnma", "share_of_atoms": 0.119, "formation_energy_eV_per_atom": -2.157, "structure_is_by_analogy": true}], "energy_above_that_mixture_meV_per_atom": 23}, "notes_on_the_results": {"notes": ["DFT reaches this structure both by itself and after a learned potential has taken the relaxation's first steps. No distortion of lower symmetry was looked for, except any that an order of spins or orbitals brings, so the crystal may be unstable against one.", "Through its 3 Te and 1 S, Cu shares edges with 2 Cu and 2 Pu, and corners with 2 Cu (Cu–Te–Cu 100°) and 1 Pu. Through its 1 Te and 5 S, Pu shares edges with 2 Cu and 4 Pu, and a corner with 1 Cu. That count leaves out K.", "The formation energy is relative to bcc K, fcc Cu, distorted δ-Pu (not its usual form, antiferromagnetic in r²SCAN+rVV10, unlike the real metal), trigonal Te and orthorhombic S₈."]}, "run_times": {"relaxation_and_ground_state": ["The learned potential PET-OMat, first guess at the structure, which DFT may not use (12 atoms): 11 s on 4 vCPUs (AMD EPYC).", "r²SCAN+rVV10 single point, 2 runs (12 atoms, 36 k-points, spin-polarised): 3.7 to 7.8 min each on 4 vCPUs (Intel Xeon).", "r²SCAN+rVV10 single point, 17 runs (spin-polarised): from 51 s (24 atoms, 84 k-points, light settings) to 38 min (48 atoms, 80 k-points) on 16 vCPUs, summing to 84 min.", "r²SCAN+rVV10 relaxation, 2 runs (12 atoms, spin-polarised): 87 s (48 k-points, 7 steps) and 3.9 min (120 k-points, 8 steps) on 16 vCPUs (AMD EPYC).", "r²SCAN+rVV10 single point with band energies (48 atoms, 80 k-points, bands at 70 k-points, spin-polarised): 37 min on 16 vCPUs (Intel Xeon).", "r²SCAN+rVV10 single point with density of states, with its SCF unconverged (48 atoms, 21 k-points, 168-point k-mesh for the density of states, spin-polarised): 13 min on 16 vCPUs (Intel Xeon).", "r²SCAN+rVV10 single point with density of states (48 atoms, 21 k-points, 168-point k-mesh for the density of states, spin-polarised): 42 min on 32 vCPUs (Intel Xeon).", "r²SCAN+rVV10+SOC single point with density of states, with its SCF unconverged (48 atoms, 21 k-points, 168-point k-mesh for the density of states): 3.2 h on 16 vCPUs (AMD EPYC).", "r²SCAN+rVV10+SOC single point with density of states (48 atoms, 21 k-points, 168-point k-mesh for the density of states): 3.5 h on 32 vCPUs (AMD EPYC).", "Together these used 224 vCPU-hours."]}}